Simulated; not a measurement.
{"formula": "MgCd2ZnSe4", "space_group": "I-4", "property": "quasiparticle band gap", "method": {"name": "G₀W₀ from r²SCAN, without phonons or spin–orbit coupling, but for the values that name the coupling", "program": "dft", "known_error": "In our tests on 44 semiconductors without heavy atoms, none an oxide, G₀W₀ from r²SCAN missed the measured band gap by 0.15 eV on average, and was more often too wide."}, "notes": ["For the gap with spin–orbit coupling, each band edge is moved as the coupling moves it in r²SCAN.", "The DFT code gives the quasiparticle levels, and our own scripts extrapolate them in plane waves and k-points and interpolate them onto a denser mesh of k-points."], "structure": {"cell": {"a": 5.946, "c": 11.843}, "sites": [["Mg", "2a", 0, 0, 0], ["Cd", "2b", 0, 0, 0.5], ["Cd", "2c", 0, 0.5, 0.25], ["Zn", "2d", 0, 0.5, 0.75], ["Se", "8g", 0.2299, 0.2579, 0.8716]], "relaxed_in": "r²SCAN+rVV10", "starting_structure": "a calculated one from the Open Quantum Materials Database"}, "values": {"band_gap_eV": 2.58, "gap_type": "direct", "valence_top_at": "Γ", "conduction_bottom_at": "Γ", "least_direct_gap_eV": 2.58, "numerical_error_eV": 0.05, "quasiparticle_weight_at_valence_top": 0.78, "quasiparticle_weight_at_conduction_bottom": 0.81, "gap_between_the_same_states_in_r²SCAN_eV": 1.78, "gap_between_the_same_states_with_bare_exchange_eV": 7.7, "band_gap_with_spin_orbit_eV": 2.47, "least_direct_gap_with_spin_orbit_eV": 2.47}, "ground_state": {"method": "r²SCAN+rVV10", "program": "dft", "energy_above_hull_meV_per_atom": 12, "band_gap_eV": 1.72, "magnetic_order": "none"}, "notes_on_the_results": {"notes": ["G₀W₀ starts from r²SCAN without rVV10, whose gap on this structure is 1.78 eV.", "On 64 k-points, with the screening and the empty bands cut off at 100 eV, G₀W₀'s gap is an unconverged 2.49 eV. Extrapolating the mesh, from 32 and 64 points, changes that by +0.01 eV. Extrapolating the basis, by runs with harder PAW files and cutoffs of up to 260 eV on a coarser mesh, and by a remainder that is fitted to higher cutoffs in small cells, changes it by +0.08 eV. The numerical error is about ±0.05 eV, mostly from the basis."]}, "run_times": {"this_property": ["G₀W₀@r²SCAN quasiparticle energies with their ground state, 5 runs (8 atoms): from 9 s (4 k-points, 538 bands, 100 eV screening cutoff) to 81 s (32 k-points, 538 bands, 100 eV screening cutoff) on 4 vCPUs (AMD EPYC), summing to 2.9 min.", "G₀W₀@r²SCAN quasiparticle energies with their ground state, 2 runs (8 atoms): 22 s (4 k-points, 2,060 bands, 260 eV screening cutoff) and 43 s (4×4×4 k-mesh, 538 bands, 100 eV screening cutoff) on 16 vCPUs (AMD EPYC).", "r²SCAN+rVV10 single point with band energies, 2 runs (8 atoms, 4×4×4 k-mesh): 16 s (bands at 6 k-points) and 18 s (bands at 5 k-points) on 4 vCPUs (AMD EPYC).", "r²SCAN single point, 2 runs (8 atoms): 6 s (4×4×4 k-mesh) and 14 s (200 k-points) on 4 vCPUs.", "r²SCAN single point with band energies, 2 runs (8 atoms, 4×4×4 k-mesh): 11 s (bands at 62 k-points) and 14 s (bands at 3 k-points) on 4 vCPUs (Intel Xeon).", "r²SCAN+SOC single point with band energies (8 atoms, 4×4×4 k-mesh, with a search for the band edges over many further k-points): 17 s on 16 vCPUs (AMD EPYC).", "Together these used 39 vCPU-minutes."]}}